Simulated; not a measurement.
{"formula": "TaRuS4", "space_group": "Pmn2_1", "property": "Mössbauer parameters", "of": {"nucleus": "99Ru"}, "method": {"name": "r²SCAN+rVV10", "program": "dft", "known_error": "In our tests its isomer shifts missed 11 measured ones by 0.06 mm/s on average, of a range of 1.9."}, "notes": ["The parameters are for atoms at rest. Velocities are for the γ ray of 89.4 keV. The coupling is eQVzz, for the excited level's tabulated quadrupole moment Q of +231 mb (Stone, IAEA, INDC(NDS)-0833, 2021). A site's number counts its element's sites in the structure's order.", "The hyperfine field rests on the calculated magnetic order, leaves out its orbital and dipolar parts, which can be as large, and isn't given as a value. In our tests on two oxides, with parallel spins, it was 0.9 and 2.9 times the measured one.", "The isomer shift is against Ru metal, from the density at the nucleus by a straight line that is fitted to the measured shifts of 11 sites. Four of those are complex ions, which we calculated in salts of our own choice. We haven't compared this nucleus's calculated couplings with measured ones.", "Spin–orbit coupling is left out, which can move the gradients at and beside Ta. In our tests it moved some heavy elements' by next to nothing, and Bi's in Bi₂Se₃ by over half.", "The gradients are those of the magnetic state, whose order, uneven filling of the orbitals or slight distortion can give a site a gradient or an asymmetry that the structure's symmetry forbids.", "The gradient at Ru depends on how its open d shell is filled, which spin–orbit coupling, left out here, can change. In our tests on four salts of Fe with nearly degenerate d orbitals, the splittings were mostly 1.6 to 3 times too large.", "The remaining notes are on the crystal's structure and ground state.", "The magnetic orders were compared without spin–orbit coupling, which is strong on Ru, and can change which is lowest.", "r²SCAN+rVV10 can give a metal moments that are too large, or that the real one lacks, and can choose the wrong order."], "caution": "The crystal's structure or ground state is in some doubt; see the notes after the results.", "values": {"sites": {"Ru1": {"isomer_shift_mm_per_s": -0.34, "quadrupole_coupling_mm_per_s": -0.67, "Vzz_1e21_V_per_m2": -8.66, "asymmetry": 0.42, "Vzz_axis": "towards a neighbouring S", "contact_hyperfine_field_T": null}, "Ru2": {"isomer_shift_mm_per_s": -0.34, "quadrupole_coupling_mm_per_s": -0.66, "Vzz_1e21_V_per_m2": -8.46, "asymmetry": 0.45, "Vzz_axis": "towards a neighbouring S", "contact_hyperfine_field_T": null}}, "mean_isomer_shift_mm_per_s": -0.34}, "structure": {"cell": {"a": 3.359, "b": 11.455, "c": 11.801}, "sites": [["Ru", "2a", 0, 0.0408, 0], ["Ru", "2a", 0, 0.2394, 0.4883], ["Ta", "2a", 0, 0.5533, 0.9942], ["Ta", "2a", 0, 0.7519, 0.4947], ["S", "2a", 0, 0.0562, 0.3901], ["S", "2a", 0, 0.1913, 0.8578], ["S", "2a", 0, 0.356, 0.1079], ["S", "2a", 0, 0.3894, 0.6309], ["S", "2a", 0, 0.5544, 0.3822], ["S", "2a", 0, 0.7006, 0.8554], ["S", "2a", 0, 0.858, 0.0983], ["S", "2a", 0, 0.8997, 0.6334]], "relaxed_in": "r²SCAN+rVV10", "starting_structure": "a guess, made by putting other elements into another crystal's structure, and relaxing or resizing it with learned potentials"}, "ground_state": {"method": "r²SCAN+rVV10", "program": "dft", "energy_above_hull_meV_per_atom": 85, "magnetic_order": "antiferromagnetic", "kind_of_order_is_decided_in_this_method": false}, "notes_on_the_results": {"notes": ["At Ru1 the calculation gives a contact hyperfine field of size 3.4 T.", "At Ru2 the calculation gives a contact hyperfine field of size 3.8 T.", "By Löwdin's projections, Ru1's d orbitals hold 7.04 electrons, and dxy + dx²−y² − (dxz + dyz)/2 − dz² is −0.24, with z along the axis of Vzz; Ru2's d orbitals hold 7.04 electrons, and dxy + dx²−y² − (dxz + dyz)/2 − dz² is −0.24, with z along the axis of Vzz. These counts move charge from anions to cations, so they compare only between sites with like neighbours, and to about 0.03 electron. A positive imbalance makes Vzz more positive, but uneven p orbitals, which aren't counted, often outweigh it.", "The remaining notes are on the crystal's structure and ground state.", "The magnetic order is undecided, since the lowest states are too close to rank with confidence.", "The ground state's bands, in r²SCAN+rVV10, touch or overlap only slightly, and that functional can close a real gap."]}, "run_times": {"this_property": ["r²SCAN+rVV10 single point with electric field gradients, 2 runs (24 atoms, spin-polarised): 2.3 min (180 k-points) and 4.3 min (416 k-points) on 16 vCPUs (AMD EPYC).", "r²SCAN+rVV10 single point (24 atoms, 180 k-points, spin-polarised): 3.2 min on 16 vCPUs (AMD EPYC).", "Together these used 2.6 vCPU-hours."]}}